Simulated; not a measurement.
{"material": "amorphous Sn₆₆Zn₂₉Si₅ oxide", "family": "amorphous oxide semiconductors", "design": {"base": "Sn", "second": "Si", "second_percent": 5, "third": "Zn", "third_percent": 29, "fourth": null, "fourth_percent": 0}, "nominal_atomic_percent": {"O": 63.1, "Si": 1.85, "Sn": 24.35, "Zn": 10.7}, "method": "One cell of this glass, which learned potentials quenched from the melt and DFT then relaxed. One cell's values scatter about the glass's. Springs kept the hot anions from pairing. So fast a quench leaves more disorder than a real glass has, and the composition may really crystallise or unmix. VASP then calculated the cells in r²SCAN+rVV10 at one k-point, without spin. A cell counts as relaxed if no force is over 0.15 eV/Å. A learned potential proposes how the ions follow a strain or a field, and directions in which it slides are pinned. That can leave one cell's modulus a fifth too high. The moduli are Voigt's averages, an upper bound. Neighbours are counted within 1.32 times the cation's usual distance to its three nearest anions, and their means are over the cations. The mean bond length averages each kind of bond's median. The formation energy is from the elements' crystals and molecules, whose runs had their own cutoff and k-meshes, with no correction. The electrons' responses are plain r²SCAN's. The spectrum is of independent electrons on a finer mesh, with the empty bands raised by HSE06's shift. Tauc's line is fitted where α is 30,000 to 200,000 per cm, and no gap is given where it ends well below the cells' lowest transitions. The index is at 633 nm, from ε∞ in a finite field, with that spectrum's dispersion.", "check_against_measurements": {"summary": "Against measurements on dense films and bulk glasses of oxides and oxynitrides, this method's mean error, and its root-mean-square error in a change, were: density 1% low and 5% (45 cases); Young's modulus 18% low and 21% (29 cases); index 1% high and 3% (34 cases); dielectric constant κ 3% low and 37% (76 cases); Tauc gap 13% low and 23% (31 cases, and 1 with no value). Over amorphous materials of all sorts, they were 1% high and 2% for 50 bond lengths, and 1% high and 13% for 53 coordination numbers. No formation energy or thermal conductivity was compared.", "properties": {"density": {"bar": "met", "least_change_taken_as_resolved": "12%"}, "Young's modulus": {"bar": "missed, with an error in a change of 21% (23% among films), against a bar of 11% and 64% for predicting no change", "least_change_taken_as_resolved": "26%"}, "refractive index": {"bar": "missed, with an error in a change of 4.1% among films, against a bar of 3.5% and 19% for predicting no change", "least_change_taken_as_resolved": "7%"}, "dielectric constant κ": {"bar": "missed, with an error in a change of 37% (45% among films), against a bar of 15% and 90% for predicting no change", "least_change_taken_as_resolved": "57%"}, "mean bond length": {"bar": "missed, with an error in a change of 2.7% among films, against a bar of 2% and 22% for predicting no change", "least_change_taken_as_resolved": "4%"}, "mean coordination number": {"bar": "missed, with an error in a change of 13% (15% among films), against a bar of 10% and 69% for predicting no change", "least_change_taken_as_resolved": "17%"}}}, "atoms_in_the_cell": {"O": 63, "Si": 2, "Sn": 24, "Zn": 11}, "density_g_per_cm3": 6.171, "youngs_modulus_gpa": 121.92, "mean_coordination": 5.27, "mean_bond_length_angstrom": 2.027, "formation_energy_ev_per_atom": -1.77, "bulk_modulus_gpa": 115.573, "shear_modulus_gpa": 46.036, "failures": [], "structure_from_the_learned_potential": {"cubic_cell_side_angstrom": 10.786, "positions_angstrom": {"O": [[3.594, 5.476, 3.853], [7.98, 5.414, 8.796], [7.891, 8.384, 4.264], [0.436, 1.826, 10.418], [7.772, 0.265, 8.992], [2.997, 6.133, 8.919], [5.045, 0.696, 5.837], [5.402, 7.571, 9.712], [4.254, 4.209, 7.535], [4.103, 5.867, 0.76], [1.79, 8.445, 10.463], [3.283, 3.128, 4.961], [0.883, 9.789, 2.435], [3.399, 6.985, 6.23], [7.272, 6.104, 1.03], [10.336, 9.825, 10.175], [8.457, 5.407, 4.227], [9.188, 2.696, 3.322], [7.855, 9.948, 6.357], [7.354, 2.54, 0.108], [3.84, 3.437, 2.134], [9.317, 4.047, 0.875], [1.599, 0.34, 4.806], [1.618, 10.441, 8.761], [4.09, 0.24, 3.143], [5.767, 8.768, 7.628], [0.907, 6.338, 5.043], [10.495, 1.255, 7.454], [2.665, 9.612, 6.524], [6.092, 2.297, 7.875], [0.317, 8.724, 4.768], [0.419, 8.129, 8.179], [9.956, 0.179, 3.914], [2.908, 1.671, 7.546], [6.915, 8.979, 0.693], [5.928, 3.734, 5.56], [2.63, 0.012, 0.65], [1.782, 7.013, 1.894], [10.474, 5.396, 7.258], [3.008, 8.607, 3.774], [8.366, 8.131, 9.441], [5.921, 4.188, 9.612], [3.663, 2.43, 10.052], [10.528, 5.939, 10.02], [0.459, 3.313, 5.486], [1.878, 4.551, 0.127], [5.365, 8.77, 5.05], [1.453, 1.798, 2.34], [8.38, 3.875, 6.545], [6.687, 3.255, 2.971], [9.293, 3.016, 9.048], [5.267, 1.267, 1.049], [1.179, 4.503, 3.068], [7.188, 0.257, 2.833], [6.047, 6.281, 6.828], [9.533, 7.597, 2.092], [5.163, 0.039, 9.414], [1.153, 3.686, 8.576], [8.755, 7.264, 6.656], [9.181, 0.735, 0.906], [5.854, 6.837, 3.015], [7.806, 1.503, 5.378], [4.466, 8.777, 1.432]], "Si": [[0.528, 10.127, 4.016], [0.82, 9.179, 9.372]], "Sn": [[2.528, 8.941, 1.619], [3.037, 4.101, 9.132], [6.583, 4.406, 7.57], [7.912, 6.813, 2.937], [5.529, 7.18, 0.892], [3.805, 10.213, 4.925], [10.301, 3.376, 7.281], [1.934, 4.617, 4.937], [5.666, 1.977, 9.947], [3.364, 1.547, 1.794], [6.62, 9.31, 9.432], [1.489, 0.483, 6.895], [4.329, 7.224, 4.374], [8.141, 10.512, 4.471], [9.539, 0.979, 9.638], [9.527, 6.77, 8.455], [2.718, 5.107, 1.918], [4.421, 2.457, 6.479], [4.506, 7.073, 7.942], [7.933, 1.934, 1.939], [0.027, 3.838, 10.347], [7.05, 8.132, 6.177], [7.708, 4.554, 10.584], [7.808, 3.387, 4.657]], "Zn": [[3.217, 0.434, 9.557], [1.534, 7.938, 6.199], [7.053, 0.791, 7.061], [0.389, 7.312, 3.26], [4.911, 3.717, 3.716], [5.681, 10.296, 1.825], [0.401, 0.636, 1.232], [8.971, 8.602, 0.492], [1.579, 6.545, 10.276], [9.759, 5.99, 5.558], [0.273, 2.736, 3.453]]}}, "structure_relaxed_by_dft": {"cubic_cell_side_angstrom": 10.762, "positions_angstrom": {"O": [[3.582, 5.459, 3.846], [7.964, 5.415, 8.773], [7.867, 8.373, 4.243], [0.43, 1.816, 10.402], [7.743, 0.271, 8.978], [2.981, 6.131, 8.904], [5.049, 0.692, 5.839], [5.399, 7.54, 9.686], [4.23, 4.214, 7.512], [4.1, 5.831, 0.752], [1.801, 8.432, 10.429], [3.274, 3.114, 4.946], [0.873, 9.747, 2.431], [3.386, 6.968, 6.213], [7.258, 6.085, 1.029], [10.321, 9.804, 10.158], [8.429, 5.397, 4.214], [9.166, 2.699, 3.303], [7.858, 9.925, 6.359], [7.348, 2.535, 0.098], [3.831, 3.423, 2.119], [9.297, 4.049, 0.888], [1.596, 0.35, 4.795], [1.611, 10.427, 8.734], [4.099, 0.246, 3.148], [5.748, 8.764, 7.606], [0.906, 6.329, 5.017], [10.458, 1.245, 7.447], [2.667, 9.59, 6.518], [6.077, 2.302, 7.866], [0.301, 8.722, 4.784], [0.419, 8.117, 8.146], [9.935, 0.197, 3.893], [2.903, 1.671, 7.523], [6.908, 8.95, 0.698], [5.918, 3.737, 5.551], [2.627, 0.007, 0.649], [1.779, 6.987, 1.874], [10.469, 5.389, 7.235], [3.001, 8.587, 3.758], [8.356, 8.136, 9.402], [5.901, 4.195, 9.591], [3.66, 2.423, 10.034], [10.497, 5.923, 9.997], [0.468, 3.282, 5.482], [1.873, 4.524, 0.136], [5.356, 8.758, 5.033], [1.458, 1.767, 2.345], [8.366, 3.868, 6.53], [6.664, 3.259, 2.954], [9.261, 3.018, 9.034], [5.28, 1.26, 1.051], [1.176, 4.476, 3.068], [7.171, 0.248, 2.836], [6.029, 6.271, 6.803], [9.516, 7.583, 2.086], [5.146, 0.034, 9.391], [1.151, 3.666, 8.557], [8.738, 7.245, 6.63], [9.145, 0.716, 0.896], [5.837, 6.811, 3.016], [7.788, 1.507, 5.369], [4.458, 8.748, 1.43]], "Si": [[0.526, 10.111, 4.009], [0.823, 9.162, 9.345]], "Sn": [[2.52, 8.917, 1.61], [3.028, 4.099, 9.12], [6.576, 4.404, 7.548], [7.894, 6.803, 2.923], [5.514, 7.153, 0.889], [3.803, 10.19, 4.923], [10.273, 3.373, 7.268], [1.926, 4.606, 4.937], [5.659, 1.968, 9.927], [3.366, 1.536, 1.789], [6.607, 9.291, 9.412], [1.48, 0.486, 6.875], [4.317, 7.207, 4.368], [8.133, 10.493, 4.472], [9.515, 0.974, 9.606], [9.51, 6.762, 8.427], [2.71, 5.089, 1.919], [4.42, 2.462, 6.463], [4.488, 7.067, 7.921], [7.902, 1.923, 1.933], [0.026, 3.824, 10.335], [7.036, 8.119, 6.162], [7.696, 4.545, 10.555], [7.795, 3.385, 4.638]], "Zn": [[3.202, 0.443, 9.526], [1.51, 7.916, 6.201], [7.03, 0.79, 7.046], [0.383, 7.3, 3.248], [4.899, 3.72, 3.705], [5.673, 10.259, 1.836], [0.387, 0.618, 1.234], [8.962, 8.61, 0.494], [1.565, 6.53, 10.28], [9.742, 5.977, 5.532], [0.274, 2.701, 3.46]]}}, "run_times": ["melt and quench on the learned potential PET-MAD-S 1.6 (with VASP's single points, to correct its pressure), 6 runs (98 to 100 atoms): 2,349 to 4,081 s each on 16 vCPUs (AMD EPYC, Intel Xeon).", "r²SCAN+rVV10 relaxation in VASP, 6 runs (98 to 100 atoms): 778 to 3,130 s each on 16 vCPUs (AMD EPYC, Intel Xeon).", "r²SCAN response to a field in VASP, 4 runs (98 to 100 atoms): 2,400 to 3,498 s each on 16 vCPUs (AMD EPYC).", "r²SCAN+rVV10 force constants in VASP, 4 runs (98 to 100 atoms): 1,233 to 2,299 s each on 16 vCPUs (AMD EPYC, Intel Xeon).", "r²SCAN+rVV10 elastic constants in VASP, 6 runs (98 to 100 atoms): 2,151 to 3,757 s each on 16 vCPUs (AMD EPYC, Intel Xeon).", "HSE06 levels in VASP, 4 runs (98 to 100 atoms): 215 to 433 s each on 16 vCPUs (AMD EPYC, Intel Xeon).", "r²SCAN optical spectrum in VASP, 4 runs (98 to 100 atoms): 1,604 to 2,167 s each on 16 vCPUs (AMD EPYC, Intel Xeon)."]}